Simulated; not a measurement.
{"formula": "Zr2Al4C5", "space_group": "R-3m", "property": "lattice thermal conductivity", "of": {"temperature_K": 600}, "method": {"name": "the phonons' Boltzmann equation with three-phonon, four-phonon and isotope scattering but none by electrons, and wave-like tunnelling between branches, on forces from r²SCAN", "program": "The DFT code, phono3py 4.13 and FourPhonon 1.3, with our own scripts for the force constants", "known_error": "In our test on six metals, against the lattice's part in published calculations that have the electrons' scattering, three came within 15% and three were about 2 to 4 times too high, and four carbides and nitrides that we checked for their high values were 4 to 9 times too high."}, "notes": ["The crystal is taken as perfectly ordered, and any mixing of its elements on one kind of site, as in a solid solution, would usually lower the conductivity, and greatly if their masses differ widely.", "The conductivity is a mean over directions, for the perfect lattice as it is at 0 K, whether or not that survives to this temperature.", "The force constants were fitted to the forces in 92 randomly displaced supercells, without the long-range forces of Born charges, which need a gap.", "In r²SCAN the crystal has no gap, or one of under 0.1 eV. Heat that electrons carry, which is most of a good metal's, is left out, and so is their scattering of phonons. In our test, InAs, InSb and black phosphorus, whose calculated gaps are under 0.1 eV, came within 13% of their measured conductivities. Cu, TiC and θ-TaN came within 15% of the lattice's part in published calculations that have that scattering, but W was 4 times as high. Al was about 2 to 3.5 times as high as published even without it. TiN, HfN, TaC and NbC, which were checked for their high values, were 4 to 9 times as high as published lattice parts.", "The strongest bonds set the cubic forces' share, which says little of a loosely held atom.", "The carriers' medians are weighted by the heat that each mode carries, and that of the free path needn't be the product of the other two. These medians follow whichever modes still carry the heat, so more scattering can raise them.", "The carriers' speed along a direction is only its part that way, and the figures that name no direction are of the mean.", "Branches are counted from the lowest at each wavevector.", "The phonons' mesh has 867 wavevectors, and a listed mode's share of the heat is that of all its equivalent wavevectors together. The modes nearest Γ also stand for the longer waves that the mesh misses, so their shares, and those of the lowest frequencies, depend on the mesh.", "Tunnelling between branches is in the conductivity, and is left out of the shares of the heat and of the medians. Tunnelling isn't calculated again for any figure in grains, with one isotope or without four-phonon scattering.", "The grains' walls are taken to scatter every phonon.", "The heat capacity and the diffusivity too are the vibrations' alone.", "The supercells' electrons are smeared by 0.2 eV, which weakens any anomaly that comes from the Fermi surface.", "Wavevectors q are in the reciprocal axes of the conventional cell.", "The remaining notes are on the crystal's structure and ground state.", "A measured crystal that otherwise matches it is reported with a distortion to a lower symmetry, which the calculated one lacks."], "structure": {"cell": {"a": 3.343, "c": 41.014}, "sites": [["Zr", "6c", 0, 0, 0.3665], ["Al", "6c", 0, 0, 0.0891], ["Al", "6c", 0, 0, 0.1891], ["C", "3a", 0, 0, 0], ["C", "6c", 0, 0, 0.1363], ["C", "6c", 0, 0, 0.2662]], "relaxed_in": "r²SCAN", "starting_structure": "a measured one from the Crystallography Open Database"}, "values": {"conductivity_W_per_m_K": 10, "conductivity_by_axis_W_per_m_K": {"a": 13, "b": 13, "c": 4.5}, "isotopically_pure_conductivity_W_per_m_K": 10, "conductivity_in_100_nm_grains_W_per_m_K": 8.0, "lattice_thermal_diffusivity_mm2_per_s": 3.3, "isochoric_heat_capacity_MJ_per_m3_K": 3.1, "heat_carriers": {"median_free_path_nm": 12, "median_speed_km_per_s": 3.9, "median_lifetime_ps": 3.8, "percent_of_heat_capacity_that_carries_half_the_heat": 3.2}, "heat_carriers_along_the_best_direction": {"median_speed_km_per_s": 2.8, "median_lifetime_ps": 3.3, "percent_of_heat_capacity_that_carries_half_the_heat": 2.9}, "heat_carriers_along_the_worst_direction": {"median_speed_km_per_s": 3.2, "median_lifetime_ps": 6.7, "percent_of_heat_capacity_that_carries_half_the_heat": 0.18}, "frequency_below_which_heat_is_carried_cm-1": {"50%": 163, "90%": 383}, "percent_of_heat_by_frequency_cm-1": {"0 to 50": 9, "50 to 100": 20, "100 to 150": 15, "150 to 200": 20, "200 to 250": 12, "250 to 300": 7, "300 to 350": 5, "350 to 400": 4, "400 to 450": 4, "over 450": 4}, "percent_of_heat_by_branch": {"1": 12, "2": 17, "3": 12, "4": 9, "5": 7, "6": 6, "7 to 33": 37}, "modes_that_carry_the_most_heat": [{"branch": 3, "at": "q = (1/17, 0, 0)", "equivalent_wavevectors": 6, "frequency_cm-1": 60, "speed_km_per_s": 8.4, "lifetime_ps": 15, "percent_of_heat": 3.9}, {"branch": 2, "at": "q = (1/17, 0, 0)", "equivalent_wavevectors": 6, "frequency_cm-1": 38, "speed_km_per_s": 5.5, "lifetime_ps": 33, "percent_of_heat": 3.5}, {"branch": 1, "at": "q = (1/17, 0, 0)", "equivalent_wavevectors": 6, "frequency_cm-1": 37, "speed_km_per_s": 5.4, "lifetime_ps": 28, "percent_of_heat": 2.9}, {"branch": 2, "at": "q = (1/17, 1/17, 0)", "equivalent_wavevectors": 6, "frequency_cm-1": 66, "speed_km_per_s": 5.4, "lifetime_ps": 23, "percent_of_heat": 2.0}, {"branch": 1, "at": "q = (0, 1/17, 1)", "equivalent_wavevectors": 6, "frequency_cm-1": 57, "speed_km_per_s": 4.7, "lifetime_ps": 21, "percent_of_heat": 1.8}, {"branch": 2, "at": "q = (1/17, 0, 1)", "equivalent_wavevectors": 6, "frequency_cm-1": 60, "speed_km_per_s": 5.3, "lifetime_ps": 12, "percent_of_heat": 1.3}, {"branch": 3, "at": "q = (0, 0, 1)", "equivalent_wavevectors": 2, "frequency_cm-1": 73, "speed_km_per_s": 8.2, "lifetime_ps": 10, "percent_of_heat": 1.2}, {"branch": 2, "at": "q = (0, 0, 1)", "equivalent_wavevectors": 2, "frequency_cm-1": 42, "speed_km_per_s": 4.5, "lifetime_ps": 30, "percent_of_heat": 1.1}], "heat_capacity_weighted_anharmonic_linewidth_percent_of_frequency": 1.8, "cubic_forces_at_classical_thermal_displacements_percent_of_harmonic": 18, "four_phonon_percent_of_heat_carrying_phonons_scattering": 7, "tunnelling_percent_of_conductivity": 4}, "ground_state": {"method": "r²SCAN", "program": "dft", "energy_above_hull_meV_per_atom": 29, "magnetic_order": "none"}, "notes_on_the_results": {"notes": ["The conductivity would be 9% higher without four-phonon scattering, and 4% lower in the relaxation-time approximation.", "Our own correction for the longest sound waves, which phono3py's mesh samples poorly, gives 8% of the conductivity.", "A separate calculation of its harmonic spectrum, by frozen waves, found no imaginary mode at its own wavevectors.", "The remaining notes are on the crystal's structure and ground state.", "The crystal's relaxation began in space group R3m with 11 atoms in the primitive cell, and ended within 0.03 Å of the higher symmetry of space group R-3m."]}, "run_times": {"this_property": ["Drawing of randomly displaced supercells: 2 s on 4 vCPUs (AMD EPYC).", "r²SCAN single point, 96 runs: from 8 s (33 atoms, 48 k-points) to 37 s (55 atoms, 72 k-points) on 16 vCPUs (AMD EPYC), summing to 25 min.", "phono3py and FourPhonon, phonon Boltzmann transport with three-phonon scattering and randomly sampled four-phonon processes, after a fit of force constants to given forces (11 atoms, 867 three-phonon q-points): 3.1 min on 16 vCPUs (AMD EPYC).", "Together these used 7.5 vCPU-hours."]}}